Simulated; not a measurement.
{"formula": "LiPuAg2Sb2", "space_group": "P-3m1", "property": "band gap", "method": {"name": "HSE06, without phonons or spin–orbit coupling", "program": "dft", "known_error": "In our tests HSE06 closed several narrow gaps, of up to 0.3 eV, and an optical one of 0.75 eV. A zero can also be false where the real crystal has a lower symmetry."}, "notes": ["The run keeps the crystal's symmetry, so it could miss a gap that needs orbitals or charges to order.", "The remaining notes are on the crystal's structure and ground state.", "A partly filled 5f shell has several states in r²SCAN, and a calculation can end in one that is up to 0.1 eV per atom above the lowest, with another gap and another ranking of the magnetic orders. In our tests, r²SCAN's volumes for metals with moments on plutonium ran from 6% too small to 10% too large.", "The ground state's moments on plutonium are the spins alone, without the orbital moments that spin–orbit coupling brings. The real moments on plutonium, and their order, may be quite different, and in many such metals they vanish.", "DFT can miss strong correlation in the 5f bands of plutonium, so the real states at the Fermi level may be quite different.", "r²SCAN can give a metal moments that are too large, or that the real one lacks, and can choose the wrong order."], "caution": "The crystal's structure or ground state is in some doubt; see the notes after the results.", "values": {"band_gap_eV": 0.0}, "structure": {"cell": {"a": 4.633, "c": 7.356}, "sites": [["Li", "1a", 0, 0, 0], ["Pu", "1b", 0, 0, 0.5], ["Ag", "2d", "1/3", "2/3", 0.1481], ["Sb", "2d", "1/3", "2/3", 0.7411]], "relaxed_in": "r²SCAN", "starting_structure": "a calculated one from the Alexandria database"}, "ground_state": {"method": "r²SCAN", "program": "dft", "energy_above_hull_meV_per_atom": 12, "band_gap_eV": 0.0, "band_gap_with_spin_orbit_eV": 0.0, "magnetic_order": "antiferromagnetic"}, "notes_on_the_results": {"notes": ["The valence and conduction bands overlap, by at least 0.14 eV.", "The remaining notes are on the crystal's structure and ground state.", "In its magnetic order, a distortion strains the crystal by up to 1.2% and shifts atoms by up to 0.02 Å, which is averaged out in the structure that is given.", "Spin–orbit coupling takes the ground state's density of states at the Fermi level from 0.23 to 0.55 per eV per atom. So large a change may come from a sharp peak, and is then unreliable."]}, "run_times": {"this_property": ["HSE06 single point with band energies, 2 runs (12 atoms, 54 k-points, bands at 7 k-points, spin-polarised): 20 to 49 min each on 16 vCPUs (Intel Xeon).", "PBEsol+U single point, 3 runs (12 atoms, 8 k-points, spin-polarised): 11 to 92 s each on 4 vCPUs (Intel Xeon), summing to 2.0 min.", "PBEsol+U search for the lowest filling of the orbitals (12 atoms, 8 k-points, spin-polarised, light settings): 1.7 min on 4 vCPUs (Intel Xeon).", "Together these used 19 vCPU-hours."]}}